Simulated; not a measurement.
{"formula": "Yb3SnO", "space_group": "Pm-3m", "property": "electric field gradients and quadrupole couplings", "method": {"name": "r²SCAN", "program": "dft", "known_error": "In our tests on 74 crystals, 83 quadrupole couplings of various elements lay typically 10% from the measured ones, and within 25% four times in five, though small ones can be far off."}, "notes": ["The gradients are for atoms at rest. Vzz is the tensor's principal value of largest size, in 10²¹ V/m², and η its asymmetry.", "Nothing at Yb counts as a value, since the f shell may be partly filled, and this calculation can't be relied on for which of its orbitals are filled.", "Vzz at other sites: Sn 0 by symmetry, O 0 by symmetry.", "Spin–orbit coupling is left out, which can move the gradients at and beside Yb and Sn. In our tests it moved some heavy elements' by next to nothing, and Bi's in Bi₂Se₃ by over half.", "The remaining notes are on the crystal's structure and ground state.", "r²SCAN binds trivalent Yb too weakly, by about 0.6 eV for each Yb atom beyond its usual error, and divalent YbCl₂ by 0.4, in our tests against measurement."], "caution": "Some of these results are doubtful; see the notes after them.", "structure": {"cell": {"a": 4.758}, "sites": [["Yb", "3c", 0, 0.5, 0.5], ["Sn", "1a", 0, 0, 0], ["O", "1b", 0.5, 0.5, 0.5]], "relaxed_in": "r²SCAN", "starting_structure": "a measured one from the Crystallography Open Database"}, "values": {"sites": null}, "ground_state": {"method": "r²SCAN", "program": "dft", "energy_above_hull_meV_per_atom": 0, "magnetic_order": "none"}, "notes_on_the_results": {"notes": ["At Yb, Vzz = −18.4 along ⟨100⟩ (towards a neighbouring O) and η = 0.", "At another element's site that isn't called unsure, a coarser mesh of k-points may change the gradient by up to a quarter, or by 0.04 × 10²¹ V/m² where it is small.", "The remaining notes are on the crystal's structure and ground state.", "r²SCAN puts ytterbium's filled 4f states too high, which often closes a gap. In that functional the crystal's electrons nearly fill whole bands, so the real one may well be a semiconductor.", "Spin–orbit coupling takes the ground state's density of states at the Fermi level from 0.39 to 8.24 per eV per atom. So large a change may come from a sharp peak, and is then unreliable."]}, "run_times": {"this_property": ["r²SCAN single point with electric field gradients, 2 runs (5 atoms): 24 s (3,456 k-points) and 27 s (2,048 k-points) on 4 vCPUs (AMD EPYC)."]}}